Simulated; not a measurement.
{"formula": "Cs(NH3)NH2", "space_group": "Pnma", "property": "point defect", "of": {"defect": "P on N's site", "site": ["N", "4c", 0.1426, 0.25, 0.376]}, "method": {"name": "HSE06 supercell at one k-point, with the atoms held where r²SCAN left them after a search in PBEsol, and corrected for its size", "program": "VASP 6.6.1, with our DFT code for the band gap and the permittivities, and pydefect 0.10.1 for the correction", "known_error": "This sort of defect wasn't checked systematically, but donors' levels deeper than 0.1 eV were 0.3 eV from measured ones on average, and anion vacancies' 0.5 eV; it binds localised holes less deeply than our study in r²SCAN, by up to 2 eV in the widest gaps."}, "notes": ["An electron that might trap itself beside it wasn't sought.", "The remaining notes are on the crystal's structure and ground state.", "The gap in r²SCAN is typically 20 to 30% too narrow, by our tests."], "caution": "Some of these results are doubtful; see the notes after them.", "values": {"stable_charges": null, "transition_levels": null}, "structure": {"cell": {"a": 7.167, "b": 5.336, "c": 9.915}, "sites": [["Cs", "4c", 0.2205, 0.25, 0.071], ["N", "4c", 0.1426, 0.25, 0.376], ["N", "4c", 0.4945, 0.25, 0.7398], ["H", "4c", 0.1252, 0.25, 0.4784], ["H", "4c", 0.1362, 0.25, 0.756], ["H", "4c", 0.2849, 0.25, 0.3667], ["H", "8d", 0.0488, 0.5933, 0.2928]], "relaxed_in": "r²SCAN", "starting_structure": "a calculated one from the Materials Project"}, "ground_state": {"method": "r²SCAN", "program": "our DFT code", "energy_above_hull_meV_per_atom": 0, "magnetic_order": "none"}, "notes_on_the_results": {"notes": ["Charges from +2 to −2 were calculated, in a supercell of 128 atoms whose images lie 12.2 Å apart. There, at one mean-value k-point, away from Γ, VASP relaxed 13 defect structures with PBEsol, and then, with r²SCAN, the best at each charge that the defect held. A relaxation stops, often at its first step in the second functional, once it is predicted to gain under 4 meV more in the first or 8 meV in the second, and that gain is counted. One that runs out of steps may have up to 50 meV left. The size correction (after Kumagai and Oba) uses a static permittivity of 5.5 to 9.7 by axis. Of two sites it is on the one that is lowest at a charge of 0, by 0.01 eV in PBEsol. Its other charges were started only there, and on another site its levels may differ.", "VASP then ran HSE06 on two of the defect's structures and on the perfect cell, with the atoms held. Those are the states that were stable in r²SCAN or might become so, and the hybrid hasn't tested any other charge. The valence-band top is the perfect cell's highest level, moved by r²SCAN's step from its k-point to the true top, and the gap of 3.9 eV is HSE06's by our DFT code.", "Its levels in HSE06 aren't settled, since the study in r²SCAN, with self-interaction taken out, traps a hole on it, and the hybrid binds it less than that study does, and by under 0.6 eV if at all, on a structure from that study.", "Counting from the valence-band top, the study from r²SCAN's energies, in the same gap, has (+1/0) at 0.94 eV. That study's energy at a charge of +1 isn't plain r²SCAN's, whose self-interaction tends to spread a carrier. The trapped hole's energy is taken from its orbital, as calculated in the same structure without that carrier.", "These further numbers aren't settled. By HSE06's own states, at +1 and 0, (+1/0) lies 0.39 eV above the valence-band top.", "The remaining notes are on the crystal's structure and ground state.", "Learned potentials relaxed some other structures of this formula and put them higher, and DFT didn't calculate them, so one may still be lower."]}, "run_times": {"this_property": ["Our DFT code, r²SCAN single point (32 atoms, 36 k-points): 10 s on 4 vCPUs (Intel Xeon).", "Our DFT code, HSE06 single point with band energies (32 atoms, 18 k-points, bands at 2 k-points): 38 s on 16 vCPUs (AMD EPYC).", "Our DFT code, r²SCAN single point with band energies (32 atoms, 64 k-points, bands at 4 k-points): 4 s on 16 vCPUs (AMD EPYC).", "Our DFT code, r²SCAN DFPT Γ-point phonons, permittivity and Born charges with their ground state (32 atoms, 36 k-points, further k-points of its own for the field's response): 45 s on 16 vCPUs (AMD EPYC).", "pydefect, finite-size charge corrections, 17 runs: 2 to 8 s each on 4 vCPUs, summing to 48 s.", "Its runs, timed or not, include those on the perfect crystal, and the semilocal search for the defect's structures."]}}